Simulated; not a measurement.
{"formula": "Ca3AlP3", "space_group": "Pnma", "property": "point defect", "of": {"defect": "P on Al's site"}, "method": {"name": "HSE06 supercell at one k-point, with the atoms held where r²SCAN left them after a search in PBEsol, and corrected for its size", "program": "VASP 6.6.1, with our DFT code for the band gap and the permittivities, and pydefect 0.10.1 for the correction"}, "notes": ["Charges from +2 to −2 were calculated, in a supercell of 84 atoms whose images lie 12.0 Å apart. There, at one mean-value k-point, away from Γ, VASP relaxed 19 defect structures with PBEsol, and then, with r²SCAN, the best at each charge that the defect held. A relaxation stops, often at its first step in the second functional, once it is predicted to gain under 4 meV more in the first or 8 meV in the second, and that gain is counted. One that runs out of steps may have up to 50 meV left. The size correction (after Kumagai and Oba) uses a static permittivity of 15.0 to 16.9 by axis.", "Only the nearest neighbours are listed, so longer bonds may be left out.", "The remaining notes are on the crystal's structure and ground state.", "The gap in r²SCAN is typically 20 to 30% too narrow, by our tests."], "caution": "Some of these results are doubtful; see the notes after them.", "structure": {"cell": {"a": 11.985, "b": 4.072, "c": 13.081}, "sites": [["Ca", "4c", 0.0716, 0.25, 0.1043], ["Ca", "4c", 0.2732, 0.25, 0.2902], ["Ca", "4c", 0.3548, 0.25, 0.001], ["Al", "4c", 0.0568, 0.25, 0.7027], ["P", "4c", 0.0414, 0.25, 0.3506], ["P", "4c", 0.0976, 0.25, 0.8822], ["P", "4c", 0.24, 0.25, 0.6271]], "relaxed_in": "r²SCAN", "starting_structure": "a calculated one from the Alexandria database"}, "values": {"host_band_gap_eV": 1.56, "stable_charges": [2, 1, 0, -2], "further_charges_may_be_stable": true, "transition_levels": [{"charges": "+2/+1", "above_valence_band_eV": 0.59, "below_conduction_band_eV": 0.97}, {"charges": "+1/0", "above_valence_band_eV": 0.7, "below_conduction_band_eV": 0.86}, {"charges": "0/-2", "above_valence_band_eV": 1.43, "below_conduction_band_eV": 0.13}]}, "ground_state": {"method": "r²SCAN", "program": "our DFT code", "energy_above_hull_meV_per_atom": 0, "magnetic_order": "none"}, "notes_on_the_results": {"notes": ["VASP then ran HSE06 on five of the defect's structures and on the perfect cell, with the atoms held. Those are the states that were stable in r²SCAN or might become so, and the hybrid hasn't tested any other charge. The valence-band top is the perfect cell's highest level, moved by r²SCAN's step from its k-point to the true top, and the gap of 1.6 eV is HSE06's by our DFT code.", "As the Fermi level rises through the gap, the defect's charge goes from +2 to +1, then 0, then −2. (+2/+1) lies 0.59 eV above the valence-band top and 0.97 eV below the conduction-band bottom. (+1/0) lies 0.70 eV above the valence-band top and 0.86 eV below the conduction-band bottom. (0/−2) lies 1.43 eV above the valence-band top and 0.13 eV below the conduction-band bottom. It takes more than one electron at once, but there the charge −1 lies 0.02 eV higher, so near that a negative U isn't shown.", "Counting from the valence-band top, the study from r²SCAN's energies, in the same gap, has (+2/+1) at 0.52 eV; (+1/0) at 0.72 eV; (0/−1) at 1.36 eV; (−1/−2) at 1.40 eV.", "At a charge of +2, it has 4 P at 2.17 to 2.29 Å, where Al had 4 P at 2.40 to 2.45 Å. At a charge of +1, with one unpaired electron and 66% of the atoms' spin on three P, it has 4 P at 2.20 to 2.43 Å, where Al had 4 P at 2.40 to 2.45 Å. At a charge of 0, it has 3 P at 2.25 to 2.38 Å, where Al had 4 P at 2.40 to 2.45 Å (of which 1 P is now 2.98 Å away). At a charge of −2, it has 3 P at 2.26 to 2.60 Å, where Al had 4 P at 2.40 to 2.45 Å (of which 1 P is now 3.58 Å away), and lies 0.8 Å off the site.", "That near the conduction-band bottom, and at so high a charge, (0/−2) may not lie in the gap at all, given the error of the correction for the cell's size.", "The charge +1 is stable by only 0.05 eV, which is within this method's error, so it may not be stable at all.", "The remaining notes are on the crystal's structure and ground state.", "Learned potentials relaxed some other structures of this formula and put them higher, and DFT didn't calculate them, so one may still be lower."], "on_the_method": {"known_error": "This sort of defect wasn't checked systematically, but donors' levels deeper than 0.1 eV were 0.3 eV from measured ones on average, and anion vacancies' 0.5 eV."}}, "run_times": {"this_property": ["Our DFT code, r²SCAN single point (28 atoms, 20 k-points): 18 s on 4 vCPUs (AMD EPYC).", "Our DFT code, HSE06 single point (28 atoms, 24 k-points): 2.5 min on 32 vCPUs (AMD EPYC).", "Our DFT code, r²SCAN single point with band energies (28 atoms, 32 k-points, bands at 4 k-points): 25 s on 4 vCPUs (AMD EPYC).", "Our DFT code, r²SCAN DFPT Γ-point phonons, permittivity and Born charges with their ground state (28 atoms, 40 k-points, further k-points of its own for the field's response): 2.8 min on 16 vCPUs (AMD EPYC).", "pydefect, finite-size charge corrections, 22 runs: 2 to 3 s each on 4 vCPUs (AMD EPYC), summing to 53 s.", "Its runs, timed or not, include those on the perfect crystal, and the semilocal search for the defect's structures."]}}